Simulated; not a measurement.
{"formula": "C20H10O18Sm2", "space_group": "P-1", "property": "band gap", "method": {"name": "HSE06, without phonons or spin–orbit coupling", "program": "our DFT code", "known_error": "In our tests on six semiconductors with 4f electrons in the core, HSE06's gap was narrower than the measured one, mostly an edge of absorption, by 0.35 eV on average and by up to 0.6."}, "notes": ["Real 4f levels can lie within the gap, and absorb light below it.", "Coordinates of k are in the reciprocal axes of the conventional cell.", "The remaining notes are on the crystal's structure and ground state.", "Sm is calculated as trivalent, with its 4f electrons held in the core, so their moment and levels are left out. Its PAW file is pslibrary's, regenerated with an added f projector that was set by agreement with VASP.", "Sm's empty 4f level may really lie below the conduction band, and narrow the gap."], "structure": {"cell": {"a": 6.302, "b": 9.28, "c": 9.369, "alpha": 88.14, "beta": 73.75, "gamma": 76.63}, "sites": [["Sm", "2i", 0.1504, 0.0593, 0.2806], ["H", "2i", 0.0217, 0.4228, 0.2598], ["H", "2i", 0.1776, 0.0734, 0.8136], ["H", "2i", 0.3185, 0.0088, 0.6559], ["H", "2i", 0.2079, 0.5637, 0.3651], ["H", "2i", 0.3084, 0.3413, 0.9], ["C", "2i", 0.1599, 0.6257, 0.8532], ["C", "2i", 0.3101, 0.2733, 0.4137], ["C", "2i", 0.332, 0.5638, 0.9322], ["C", "2i", 0.3358, 0.5359, 0.4247], ["C", "2i", 0.3454, 0.7981, 0.413], ["C", "2i", 0.3917, 0.4104, 0.9457], ["C", "2i", 0.3918, 0.8235, 0.9803], ["C", "2i", 0.4075, 0.3892, 0.4604], ["C", "2i", 0.4271, 0.6463, 0.4632], ["C", "2i", 0.4405, 0.656, 0.9877], ["O", "2i", 0.0816, 0.5259, 0.8003], ["O", "2i", 0.0988, 0.7598, 0.8369], ["O", "2i", 0.1452, 0.3133, 0.357], ["O", "2i", 0.153, 0.8756, 0.486], ["O", "2i", 0.1648, 0.0448, 0.7189], ["O", "2i", 0.2172, 0.8983, 0.0704], ["O", "2i", 0.3904, 0.1384, 0.4285], ["O", "2i", 0.4546, 0.8407, 0.293], ["O", "2i", 0.4612, 0.1243, 0.1116]], "relaxed_in": "r²SCAN+rVV10", "starting_structure": "a measured one from the Crystallography Open Database"}, "values": {"band_gap_eV": 3.79, "gap_type": "indirect, but nearly direct", "valence_top_at": "Γ", "conduction_bottom_at": "zone-boundary point k = (0.5, 0, 0)", "least_direct_gap_eV": 3.81, "least_direct_gap_at": "zone-boundary point k = (0.5, 0, 0)"}, "ground_state": {"method": "r²SCAN+rVV10", "program": "our DFT code", "energy_above_hull_meV_per_atom": 132, "band_gap_eV": 2.81, "magnetic_order_without_4f_moments": "none"}, "run_times": {"this_property": ["Our DFT code, HSE06 single point with band energies (50 atoms, 24 k-points, bands at 4 k-points): 6.1 min on 32 vCPUs (AMD EPYC)."]}}